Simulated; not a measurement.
{"formula": "BiCuW2O8", "space_group": "P-1", "property": "effective masses", "method": {"name": "r²SCAN without spin–orbit coupling or phonons, as the bare bands' conductivity masses, averaged over each edge's carriers at 300 K", "program": "The DFT code and BoltzTraP2 26.3.1"}, "notes": ["A carrier's mass is the harmonic mean over directions.", "The distance to the next band is the least at one k-point, among the states within 0.1 eV of the edge.", "Spin–orbit coupling on its heavy atoms can change the masses markedly.", "Coordinates of k are in the reciprocal axes of the conventional cell.", "The remaining notes are on the crystal's structure and ground state.", "A measured crystal that otherwise matches it is reported with a distortion to a lower symmetry, which the calculated one lacks.", "r²SCAN binds monovalent Cu in oxides too weakly against divalent Cu and the metal, by about 0.1 eV for each Cu atom in our test against measurement. So it makes Cu₂O unstable against CuO and Cu, though the real one is stable.", "r²SCAN puts Cu's and Ag's filled d levels too high, so such a compound's gap is typically 0.8 to 1.5 eV too narrow, and can close.", "With spin–orbit coupling a gap in r²SCAN is usually too narrow, so it needn't be nearer the real one than the gap without."], "caution": "Some of these results are doubtful; see the notes after them.", "values": {"electron_mass_mₑ": 1.5, "electron_masses_by_direction_mₑ": {"at 16° from [1−10]": 1.1, "at 14° from [11−1]": 1.3, "at 14° from [111]": 3.4}, "electron_density_of_states_mass_mₑ": 3.5, "effective_density_of_conduction_states_at_300_K_per_cm3": 1.6e+20, "conduction_bottom_at": "near k = (−0.24, 0.49, 0.18)", "distance_to_the_next_conduction_band_eV": 0.33, "hole_mass_mₑ": 4.7, "hole_masses_by_direction_mₑ": {"at 16° from b": 2.7, "at 16° from the normal to the bc plane": 4.4, "at 8° from the normal to the ab plane": 25}, "hole_density_of_states_mass_mₑ": 6.2, "effective_density_of_valence_states_at_300_K_per_cm3": 3.8e+20, "valence_top_at": "zone-boundary point k = (0.5, −0.5, 0)", "distance_to_the_next_valence_band_eV": 0.52}, "structure": {"cell": {"a": 5.01, "b": 6.052, "c": 6.159, "alpha": 109.44, "beta": 92.07, "gamma": 112.5}, "sites": [["Bi", "1a", 0, 0, 0], ["Cu", "1f", 0.5, 0, 0.5], ["W", "2i", 0.2445, 0.477, 0.6669], ["O", "2i", 0.0032, 0.2539, 0.7758], ["O", "2i", 0.032, 0.6897, 0.6625], ["O", "2i", 0.4608, 0.2968, 0.5225], ["O", "2i", 0.5035, 0.2745, 0.0752]], "relaxed_in": "r²SCAN", "starting_structure": "a calculated one from the Alexandria database"}, "ground_state": {"method": "r²SCAN", "program": "dft", "energy_above_hull_meV_per_atom": 28, "magnetic_order": "none"}, "notes_on_the_results": {"on_the_method": {"known_error": "We have no test on bands as narrow as its holes', whose masses depend strongly on the functional, and whose real carriers often hop as small polarons."}}, "run_times": {"this_property": ["r²SCAN single point with band energies, 5 runs (12 atoms, 64 k-points): from 8 s (bands at 170 k-points) to 17 s (bands at 320 k-points) on 16 vCPUs (AMD EPYC), summing to 59 s.", "r²SCAN single point with band energies (12 atoms, 64 k-points, bands at 1 k-point): 10 s on 4 vCPUs (AMD EPYC).", "BoltzTraP2, band interpolation and Boltzmann transport (12 atoms, 3 bands, 693 irreducible k-points): 14 s on 4 vCPUs (Intel Xeon).", "Together these used 17 vCPU-minutes."]}}